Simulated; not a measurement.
{"formula": "GeO2", "space_group": "P4_2/mnm", "property": "elastic stiffness", "method": {"name": "r²SCAN, from the stresses under strains of about 1% with the atoms relaxed, at 0 K", "program": "dft", "known_error": "In our tests of r²SCAN on semiconductors and insulators without moments, the bulk modulus was typically 6% from the measured one (167 crystals), and the shear modulus 4%, mostly too high (57)."}, "notes": ["The constants are the independent ones, in Voigt's notation, with x along a and y in the plane of a and b.", "The first three moduli are a polycrystal's, as Hill's means of Reuss's and Voigt's bounds, and they give the sound speeds and the Debye temperature. The hydrostatic bulk modulus is a single crystal's, in the limit of zero pressure. The minimum conductivity is Cahill's estimate of what vibrations alone would carry in the same solid fully disordered, at high temperature, and isn't the crystal's.", "An elastically stable crystal can still have unstable vibrations.", "The remaining notes are on the crystal's structure and ground state.", "The gap in r²SCAN is typically 20 to 30% too narrow, by our tests."], "values": {"bulk_modulus_GPa": 252, "shear_modulus_GPa": 149, "young_modulus_GPa": 373, "poisson_ratio": 0.25, "elastically_stable": true, "elastic_constants_GPa": {"C11": 328, "C12": 186, "C13": 179, "C33": 586, "C44": 158, "C66": 262}, "density_g_per_cm3": 6.22, "hydrostatic_bulk_modulus_GPa": 244, "bulk_modulus_bounds_GPa": [244, 259], "shear_modulus_bounds_GPa": [135, 162], "universal_anisotropy_index": 1.1, "bulk_over_shear_modulus": 1.69, "young_moduli_along_x_y_z_GPa": [211, 211, 461], "linear_compressibilities_along_x_y_z_per_TPa": [1.72, 1.72, 0.66], "longitudinal_sound_speed_km_per_s": 8.5, "transverse_sound_speed_km_per_s": 4.89, "mean_sound_speed_km_per_s": 5.43, "debye_temperature_K": 768, "minimum_lattice_thermal_conductivity_W_per_m_K": 2.3}, "measured": ["The measured bulk modulus is 259 GPa (quoted by Kumar et al., arXiv:2609.09469, 2026).", "The measured elastic constants are C₁₁ = 337.2 GPa, C₁₂ = 188.2 GPa, C₁₃ = 187.4 GPa, C₃₃ = 599.4 GPa, C₄₄ = 161.5 GPa and C₆₆ = 258.4 GPa (quoted by Kumar et al., arXiv:2609.09469, 2026).", "Crystals usually soften as they warm, so a modulus that is measured at room temperature tends to lie below the true one at 0 K.", "Measured: C11 337.2 GPa (rutile structure, 298 K).", "Measured: C11 337.2 GPa (single crystal, ultrasonics).", "Measured: C12 188.2 GPa (rutile structure, 298 K).", "Measured: C12 188.2 GPa (single crystal, ultrasonics).", "Measured: C13 187.4 GPa (rutile structure, 298 K).", "Measured: C13 187.4 GPa (single crystal, ultrasonics).", "Measured: C33 599.4 GPa (single crystal, ultrasonics).", "Measured: C44 161.5 GPa (single crystal, ultrasonics).", "Measured: C66 258.4 GPa (rutile structure, 298 K).", "Measured: C66 258.4 GPa (single crystal, ultrasonics).", "Measured: Debye temperature 870 K (tetragonal).", "Measured: Debye temperature 773.3 K (rutile, 293 K, from elastic constants, Hill average of single-crystal elastic constants, ultrasonic pulse).", "Measured: Poisson's ratio 0.256 (rutile, 293 K, Hill average of single-crystal elastic constants, ultrasonic pulse).", "Measured: Poisson's ratio 0.26 (tetragonal, isotropic average).", "Measured: Poisson's ratio 0.26 (tetragonal).", "Measured: Young's modulus 378 GPa (tetragonal).", "Measured: bulk modulus 259 GPa (tetragonal).", "Measured: bulk modulus 250 GPa (rutile type).", "Measured: bulk modulus 258 GPa (argutite, isothermal).", "Measured: density 6.2777 g/cm³ (rutile, 298 K, X-ray density).", "Measured: density 6.239 g/cm³ (α, tetragonal, 293 K).", "Measured: longitudinal speed of sound 8.56 km/s (rutile, 298 K).", "Measured: shear modulus 150 GPa (tetragonal).", "Measured: shear modulus 150.9 GPa (rutile, 293 K, Hill average of single-crystal elastic constants, ultrasonic pulse).", "Measured: transverse speed of sound 4.9 km/s (rutile, 298 K).", "Measured: transverse speed of sound 4.902 km/s (rutile, 293 K, Hill average of single-crystal elastic constants, ultrasonic pulse)."], "structure": {"cell": {"a": 4.411, "c": 2.87}, "sites": [["Ge", "2a", 0, 0, 0], ["O", "4f", 0.306, 0.306, 0]], "relaxed_in": "r²SCAN", "starting_structure": "a measured one from the Crystallography Open Database"}, "ground_state": {"method": "r²SCAN", "program": "dft", "energy_above_hull_meV_per_atom": 0, "magnetic_order": "none"}, "run_times": {"this_property": ["r²SCAN relaxation in a fixed cell for the elastic constants, 4 runs (6 atoms, 320 k-points): from 12 s (3 steps) to 26 s (4 steps) on 4 vCPUs, summing to 69 s."]}}